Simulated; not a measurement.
{"formula": "Sc2Ti4Al3C3", "space_group": "C2/c", "property": "electric field gradients and quadrupole couplings", "method": {"name": "r²SCAN", "program": "dft", "known_error": "In our tests on 74 crystals, 83 quadrupole couplings of various elements lay typically 10% from the measured ones, and within 25% four times in five, though small ones can be far off."}, "notes": ["The gradients are for atoms at rest. Vzz is the tensor's principal value of largest size. A coupling is the size of eQVzz/h, for the isotope's tabulated quadrupole moment Q (Stone, IAEA, INDC(NDS)-0833, 2021). A site's number counts its element's sites in the structure's order."], "structure": {"cell": {"a": 9.422, "b": 5.443, "c": 14.157, "beta": 103.1}, "sites": [["Sc", "8f", 0.0458, 0.0812, 0.896], ["Ti", "8f", 0.1093, 0.409, 0.0781], ["Ti", "8f", 0.2274, 0.4197, 0.4219], ["Al", "4e", 0, 0.4345, 0.25], ["Al", "8f", 0.24, 0.155, 0.2504], ["C", "4c", 0.25, 0.25, 0], ["C", "8f", 0.0857, 0.2571, 0.5001]], "relaxed_in": "r²SCAN", "starting_structure": "a calculated one from the Open Quantum Materials Database"}, "values": {"sites": {"Sc": {"Vzz_1e21_V_per_m2": 2.49, "asymmetry": 0.15, "isotope": "45Sc", "quadrupole_coupling_size_MHz": 13.3, "highest_NQR_line_MHz": 2.84}, "Ti1": {"Vzz_1e21_V_per_m2": 1.47, "asymmetry": 0.12, "isotope": "49Ti", "quadrupole_coupling_size_MHz": 8.81, "highest_NQR_line_MHz": 1.88}, "Ti2": {"Vzz_1e21_V_per_m2": 1.46, "asymmetry": 0.09, "isotope": "49Ti", "quadrupole_coupling_size_MHz": 8.72, "highest_NQR_line_MHz": 1.87}, "Al1": {"Vzz_1e21_V_per_m2": -3.22, "asymmetry": 0.49, "Vzz_axis": "at 90° to its shortest bond (to Al)", "isotope": "27Al", "quadrupole_coupling_size_MHz": 11.4, "highest_NQR_line_MHz": 3.29}, "Al2": {"Vzz_1e21_V_per_m2": -3.29, "asymmetry": 0.5, "Vzz_axis": "at 89° to its shortest bond (to Al)", "isotope": "27Al", "quadrupole_coupling_size_MHz": 11.7, "highest_NQR_line_MHz": 3.35}, "C1": {"Vzz_1e21_V_per_m2": 1.2, "asymmetry": 0.23}, "C2": {"Vzz_1e21_V_per_m2": -0.76, "asymmetry": 0.68}}}, "ground_state": {"method": "r²SCAN", "program": "dft", "energy_above_hull_meV_per_atom": 17, "magnetic_order": "none"}, "notes_on_the_results": {"notes": ["By Löwdin's projections, Al1's p orbital along the axis of Vzz holds 1.08 electrons, and the two across it 0.77 each on average; Al2's p orbital along the axis of Vzz holds 1.08 electrons, and the two across it 0.77 each on average. These counts move charge from anions to cations, so they compare only between sites with like neighbours, and to about 0.03 electron. In our tests such counts followed large changes of a gradient, but not always those of about 10%.", "At Sc, Ti1, Ti2, C1 and C2, a coarser mesh of k-points may change the gradient by up to a quarter, or by 0.04 × 10²¹ V/m² where it is small."]}, "run_times": {"this_property": ["r²SCAN single point with electric field gradients, 2 runs (24 atoms): 18 s (243 k-points) and 38 s (576 k-points) on 16 vCPUs.", "r²SCAN single point (24 atoms, 243 k-points): 26 s on 16 vCPUs (AMD EPYC).", "Together these used 22 vCPU-minutes."]}}